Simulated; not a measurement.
{"formula": "CsAcO2", "space_group": "R-3m", "property": "orbital make-up of the electronic states", "method": {"name": "r²SCAN, with Löwdin's projections of the states", "program": "our DFT code", "known_error": "In our tests on 61 crystals, our DFT code and VASP agreed within 0.05 eV on a centre and 1 point on a share nine times in ten, but another choice of orbitals often changes a share by 10 to 60% of itself, and typically moves a centre by 0.1 eV, or by 0.3 for an early metal's d and 0.7 for a metal's p."}, "notes": ["Our DFT code projects the states on free atoms' orbitals, made orthogonal by Löwdin's method, and our own script averages over energy, so counts and shares are approximate.", "A shell's centre is the mean energy of the middle 80% of its filled states, over all its element's atoms, and its marks are the means around their 10% and 90% points. Its count includes its share of the bonds, so a formally empty shell has one too.", "What a shell has below the lowest energy that is counted, as in the 2s bands of N, O and F, is left out, so its count can be short.", "Energies are from the valence-band top, and states are counted down to −12 eV, or −17 for Cs 5p. A shell may have gaps between its marks, so its centre is a mean and needn't be a level. Weight in a distant band can pull a mark far out, and the centre too.", "The shares of the highest filled and the lowest empty state are means over any states that are degenerate with them. Those within 0.3 eV can differ, since a flatter band nearby can outweigh that state.", "The empty d shell of Cs isn't projected on, so the other atoms' shares take in part of that weight.", "The d shell of Ac is wide enough to take in part of the neighbours' states, so its weight in the filled states can be too high.", "The f shell of Ac is empty in the free atom, so its count is mixed in from other states, and its weight in the filled states depends much on the projection.", "These states are calculated without spin–orbit coupling, which would split Cs 5p.", "The remaining notes are on the crystal's structure and ground state.", "The gap in r²SCAN is typically 20 to 30% too narrow, by our tests.", "With spin–orbit coupling a gap in r²SCAN is usually too narrow, so it needn't be nearer the real one than the gap without."], "caution": "Some of these results are doubtful; see the notes after them.", "structure": {"cell": {"a": 3.902, "c": 20.851}, "sites": [["Cs", "3a", 0, 0, 0], ["Ac", "3b", 0, 0, 0.5], ["O", "6c", 0, 0, 0.225]], "relaxed_in": "r²SCAN", "starting_structure": "a calculated one from the Open Quantum Materials Database"}, "values": {"filled_shells": {"Cs 5p": {"electrons_per_atom": 5.9, "centre_eV": -8.21, "lower_mark_eV": -9.0, "upper_mark_eV": -7.7}, "Ac 6d": {"electrons_per_atom": 1.2, "centre_eV": -1.46, "lower_mark_eV": -4.3, "upper_mark_eV": -0.6}, "Ac 5f": {"electrons_per_atom": 0.5, "centre_eV": -1.11, "lower_mark_eV": -6.3, "upper_mark_eV": -0.4}, "O 2p": {"electrons_per_atom": 4.9, "centre_eV": -1.02, "lower_mark_eV": -1.8, "upper_mark_eV": -0.3}}, "shares_within_0.3_eV_of_the_valence_band_top_percent": {"O 2p": 87, "Ac 5f": 3, "Ac 6d": 2, "the rest": 9}, "shares_within_0.3_eV_of_the_conduction_band_bottom_percent": {"Ac 6d": 40, "O 2p": 3, "Ac 5f": 1, "the rest": 56}, "shares_of_the_highest_filled_state_percent": {"O 2p": 88, "Ac 5f": 2, "the rest": 10}, "shares_of_the_lowest_empty_state_percent": {"Ac 6d": 42, "O 2p": 3, "the rest": 55}}, "ground_state": {"method": "r²SCAN", "program": "our DFT code", "energy_above_hull_meV_per_atom": 0, "magnetic_order": "none"}, "notes_on_the_results": {"notes": ["The highest energy at which Cs 5p holds most of the states is −7.50 eV, and the next band begins 5.20 eV above that.", "The rest of the states lies in shells that aren't named, such as most elements' outer s, or in no orbital, as between the atoms. At the conduction-band bottom it is so large that the named shells are a poor description. Most metals' empty p shells aren't projected on, so their neighbours' counts and shares take in part of that weight."]}, "run_times": {"this_property": ["Our DFT code, r²SCAN single point with density of states (4 atoms, 8×8×8 k-mesh, 17×17×17 k-mesh for the density of states): 45 s on 4 vCPUs (Intel Xeon)."]}}